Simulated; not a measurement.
{"material": "amorphous SiO₂/largely crystalline HfO₂ with an oxide layer of 75% W and 25% Ge", "family": "dipole layers between amorphous silica and largely crystalline hafnia", "design": {"dopant": "W", "codopant": "Ge", "share": 25}, "added_cations_1e14_per_cm2": {"Ge": 1.81, "W": 5.44}, "method": "Learned potentials made this structure. NEP89 quenched the two films, and PET-MAD relaxed them, and then, with every mass set to 25 u, melted the middle of the stack at 5000 K, held it at 3200 K for 4.5 ps, cooled it to 1400 K in 9 ps and then to 100 K, and relaxed it. r²SCAN at 500 eV (PAW, Γ point, dipole correction) then relaxed it for up to 12 steps, towards 0.12 eV/Å. Atoms tagged 0 stayed where the potentials put them, and those tagged 2 moved as one body. The undoped stacks' and crystalline oxides' values were calculated beforehand in the DFT code, with the same PAW files. A threshold shift is the vacuum step of a blank, which is the same stack with a layer of HfO₂, less this stack's.", "check_against_measurements": "This method missed its check: for six elements, differences between mean shifts were 0.32 V off, where 0.25 was allowed and predicting no change gives 0.44. That supports a large change's direction, and not its size. The other quantities are unchecked. No measured shift was compared for Ge. No measured shift was compared for W.", "limits": "There is no silicon channel, gate metal or fixed charge, and the layer was put at the interface by hand. The potentials have no explicit long-range electrostatics. PET-MAD's energies favour large dipoles more than r²SCAN's do, so it probably exaggerates differences between layers. The slab's free faces can set its gap. The melt's height is fixed by an assumed volume for each oxide, which the added thickness mostly repeats.", "note": "This is one small glass. Its step scatters from glass to glass by 0.6 to 1.2 V, depending on the layer, so only the mean of many is a prediction. A state's shares are as the DFT code divides it among the atoms, and another division would give other shares.", "zero_of_the_shifts": "The blank only adds HfO₂ to HfO₂, which should shift nothing, yet its vacuum step lies 0.26 ± 0.05 V from that of the stack with no layer, for an unknown cause. So the zero of these shifts is unsure by about that much, and those from the blank were mostly more negative than the measured ones.", "threshold_shift_of_all_cells_V": {"mean": -0.291, "standard_error": 0.09, "cells": 120, "mean_from_the_stack_with_no_layer": -0.028}, "r2SCAN": {"vacuum_step_hafnia_less_silica_eV": -1.963, "slab_gap_eV": 2.616, "highest_filled_state_shares": {"Si": 0.0, "O": 0.95, "Hf": 0.05, "W": 0.01, "Ge": 0.0}, "lowest_empty_state_shares": {"Si": 0.0, "O": 0.37, "Hf": 0.01, "W": 0.61, "Ge": 0.01}, "threshold_shift_V": 0.111, "largest_force_left_eV_per_angstrom": 0.083, "dopants": {"Ge": {"effective_coordination_number": 3.98, "oxygen_bond_angstrom": 1.735, "share_of_its_oxygens_on_Si": 0.14, "share_of_its_oxygens_on_Hf": 0.14}, "W": {"effective_coordination_number": 4.66, "oxygen_bond_angstrom": 1.845, "share_of_its_oxygens_on_Si": 0.16, "share_of_its_oxygens_on_Hf": 0.36}}, "Si_O_Si_bridges": 45, "oxygens_on_one_Si": 6, "O_O_bonds": 0}, "structure_from_the_learned_potentials": {"cell_angstrom": [10.5, 10.5, 30.0], "elements": "Si Si Si O O O O O Si O O O O O O O O O Si O Si O O O Si O O O O O Si O Si O O Si Si O Si Si Si O O O Si O O O Si O O Si O Si Si O O O O O O O O Si O O O Si Si O Si Si Hf O O Hf Hf O Hf O O O O O O Hf O Hf O Hf Hf O O Hf Hf O O O O Hf O O Hf O O O O Hf Hf Hf O Hf O O O O O Hf O O O O O Hf O Hf Hf O Hf O O O Hf O Hf O O O O O Hf O O O W O O W O O Ge O O O O O O W O O W O O O O W O O O O O W Ge O", "tags": "101000110010010110110100101010110101100011110110011011010001100101011000122122212221121222221212122211121121112211112121112121221111222221211121111111111111111111111111111111", "positions_angstrom": [[5.264, 6.216, 10.7], [5.356, 6.507, 5.68], [5.446, 1.79, 8.995], [4.18, 5.397, 5.519], [1.628, 4.806, 5.447], [1.114, 8.47, 7.614], [4.79, 2.919, 9.951], [2.838, 4.105, 14.718], [8.049, 5.33, 5.892], [6.78, 2.412, 8.345], [4.05, 3.924, 17.073], [6.089, 2.103, 5.828], [2.906, 4.525, 7.743], [2.046, 2.408, 12.689], [0.042, 10.028, 5.815], [2.845, 6.213, 16.658], [3.989, 5.388, 10.134], [6.75, 5.894, 5.087], [2.878, 5.621, 8.97], [5.818, 9.792, 12.181], [1.043, 8.726, 6.022], [5.518, 7.474, 9.635], [2.514, 9.02, 5.463], [9.442, 9.755, 8.148], [0.578, 2.002, 9.262], [4.476, 9.098, 7.366], [1.72, 10.144, 12.283], [7.927, 3.803, 6.4], [9.774, 9.351, 11.978], [8.487, 1.21, 6.597], [10.035, 3.962, 10.113], [0.904, 3.603, 9.228], [0.017, 8.71, 8.772], [10.364, 4.869, 11.426], [3.513, 2.834, 5.806], [2.296, 1.083, 11.732], [2.812, 4.648, 16.262], [0.571, 7.324, 5.361], [4.574, 1.642, 6.179], [4.758, 7.742, 8.2], [5.418, 3.46, 11.372], [1.677, 1.292, 10.225], [5.752, 0.476, 9.887], [6.217, 2.095, 11.887], [0.358, 5.767, 5.8], [9.681, 2.337, 10.162], [0.895, 9.189, 10.012], [5.62, 6.753, 7.263], [9.351, 6.058, 8.326], [1.572, 5.946, 9.876], [8.955, 4.821, 9.279], [4.083, 9.208, 5.785], [3.88, 0.892, 11.699], [1.17, 5.869, 11.451], [9.804, 0.37, 7.019], [9.664, 7.393, 9.16], [4.896, 7.964, 5.061], [0.142, 5.61, 7.421], [4.504, 1.344, 7.784], [4.342, 3.722, 12.552], [2.182, 5.119, 12.442], [0.369, 1.413, 7.724], [4.37, 0.25, 5.362], [2.834, 3.807, 13.117], [9.456, 5.36, 5.065], [1.061, 7.414, 11.97], [3.315, 7.041, 8.366], [0.798, 8.98, 11.601], [5.458, 0.676, 11.475], [8.207, 6.273, 7.212], [3.06, 4.377, 6.12], [7.349, 2.369, 6.809], [6.042, 7.285, 19.318], [9.872, 5.193, 24.883], [6.376, 8.0, 24.938], [8.131, 10.14, 20.875], [1.126, 9.151, 24.507], [9.874, 10.443, 24.884], [8.123, 3.9, 24.512], [1.209, 3.147, 19.392], [1.124, 7.681, 23.117], [1.122, 5.156, 22.925], [2.873, 5.193, 24.879], [7.872, 7.908, 16.17], [9.988, 6.302, 21.185], [2.874, 1.317, 23.409], [1.331, 6.262, 19.209], [8.126, 9.15, 24.512], [6.371, 2.75, 24.939], [6.373, 1.314, 23.414], [1.124, 3.901, 24.507], [8.122, 2.429, 23.125], [2.58, 8.986, 16.962], [2.875, 6.567, 23.409], [8.291, 5.15, 20.69], [4.632, 10.406, 22.926], [4.284, 6.117, 19.233], [2.875, 8.003, 24.934], [4.629, 5.157, 22.927], [4.624, 3.901, 24.509], [4.933, 3.31, 19.871], [2.859, 3.71, 21.096], [1.195, 10.027, 20.899], [8.125, 7.68, 23.123], [4.379, 8.553, 19.271], [8.155, 6.906, 19.428], [8.123, 5.154, 22.929], [2.903, 7.35, 18.338], [10.136, 7.439, 19.368], [3.116, 2.305, 19.581], [4.627, 7.681, 23.121], [9.872, 1.315, 23.412], [2.85, 9.072, 21.348], [8.151, 0.786, 19.256], [9.924, 5.961, 15.797], [6.332, 5.99, 21.123], [8.123, 10.404, 22.929], [6.408, 1.932, 19.44], [6.373, 5.191, 24.886], [9.841, 1.034, 21.311], [7.844, 3.341, 19.87], [2.813, 6.19, 21.385], [1.122, 10.406, 22.925], [9.813, 2.308, 19.664], [9.877, 8.002, 24.935], [4.557, 9.907, 20.777], [4.628, 9.151, 24.51], [1.122, 2.43, 23.118], [1.202, 4.855, 20.774], [1.237, 4.206, 16.737], [6.445, 0.974, 21.297], [1.524, 8.838, 19.138], [6.375, 6.564, 23.413], [4.625, 2.431, 23.119], [9.873, 6.566, 23.41], [6.374, 10.441, 24.888], [2.875, 10.443, 24.877], [0.26, 0.262, 16.436], [2.872, 2.753, 24.933], [5.728, 7.527, 17.334], [4.4, 5.017, 20.892], [2.732, 1.057, 21.098], [9.874, 2.752, 24.936], [5.211, 8.311, 14.691], [9.499, 1.523, 15.708], [9.921, 3.838, 21.04], [7.15, 6.802, 13.957], [6.572, 8.136, 12.692], [9.688, 2.513, 17.482], [10.247, 8.182, 17.478], [9.318, 9.604, 13.61], [7.643, 7.755, 11.45], [6.203, 4.882, 11.068], [0.566, 0.549, 19.173], [9.832, 8.969, 20.656], [2.606, 1.118, 17.76], [9.697, 3.232, 15.109], [6.214, 7.217, 15.58], [6.383, 5.162, 18.458], [9.623, 5.001, 18.417], [6.092, 4.231, 17.024], [10.272, 8.514, 14.618], [9.812, 0.738, 14.056], [7.648, 9.353, 13.799], [5.111, 7.046, 12.1], [9.892, 4.391, 16.765], [7.835, 4.368, 16.458], [6.504, 8.912, 20.594], [4.662, 0.822, 19.341], [6.22, 2.489, 17.455], [5.562, 5.456, 15.618], [1.505, 10.245, 17.668], [9.579, 7.682, 15.964], [7.897, 1.044, 15.948]]}, "structure_after_r2SCAN": {"cell_angstrom": [10.5, 10.5, 30.0], "elements": "Si Si Si O O O O O Si O O O O O O O O O Si O Si O O O Si O O O O O Si O Si O O Si Si O Si Si Si O O O Si O O O Si O O Si O Si Si O O O O O O O O Si O O O Si Si O Si Si Hf O O Hf Hf O Hf O O O O O O Hf O Hf O Hf Hf O O Hf Hf O O O O Hf O O Hf O O O O Hf Hf Hf O Hf O O O O O Hf O O O O O Hf O Hf Hf O Hf O O O Hf O Hf O O O O O Hf O O O W O O W O O Ge O O O O O O W O O W O O O O W O O O O O W Ge O", "tags": "101000110010010110110100101010110101100011110110011011010001100101011000122122212221121222221212122211121121112211112121112121221111222221211121111111111111111111111111111111", "positions_angstrom": [[5.212, 6.193, 10.716], [5.356, 6.507, 5.68], [5.454, 1.776, 9.005], [4.18, 5.397, 5.519], [1.628, 4.806, 5.447], [1.114, 8.47, 7.614], [4.791, 2.896, 9.975], [2.633, 3.971, 14.714], [8.049, 5.33, 5.892], [6.78, 2.412, 8.345], [3.918, 3.559, 16.962], [6.089, 2.103, 5.828], [2.906, 4.525, 7.743], [1.992, 2.349, 12.638], [0.042, 10.028, 5.815], [2.629, 5.845, 16.842], [3.949, 5.364, 10.138], [6.75, 5.894, 5.087], [2.859, 5.622, 8.962], [5.813, 9.765, 12.26], [1.043, 8.726, 6.022], [5.497, 7.443, 9.649], [2.514, 9.02, 5.463], [9.442, 9.755, 8.148], [0.569, 1.988, 9.262], [4.476, 9.098, 7.366], [1.682, 10.112, 12.288], [7.927, 3.803, 6.4], [9.754, 9.2, 12.136], [8.487, 1.21, 6.597], [10.02, 3.942, 10.104], [0.906, 3.587, 9.243], [0.017, 8.71, 8.772], [10.331, 4.856, 11.416], [3.513, 2.834, 5.806], [2.271, 1.027, 11.702], [2.626, 4.327, 16.302], [0.571, 7.324, 5.361], [4.574, 1.642, 6.179], [4.758, 7.742, 8.2], [5.37, 3.427, 11.42], [1.662, 1.243, 10.196], [5.774, 0.47, 9.915], [6.158, 2.064, 11.955], [0.358, 5.767, 5.8], [9.666, 2.319, 10.148], [0.811, 9.191, 10.059], [5.62, 6.753, 7.263], [9.351, 6.058, 8.326], [1.548, 5.947, 9.866], [8.953, 4.81, 9.264], [4.083, 9.208, 5.785], [3.853, 0.819, 11.666], [1.15, 5.839, 11.441], [9.804, 0.37, 7.019], [9.661, 7.391, 9.159], [4.896, 7.964, 5.061], [0.142, 5.61, 7.421], [4.504, 1.344, 7.784], [4.278, 3.673, 12.594], [2.145, 5.066, 12.428], [0.369, 1.413, 7.724], [4.37, 0.25, 5.362], [2.748, 3.737, 13.107], [9.456, 5.36, 5.065], [1.079, 7.374, 11.981], [3.315, 7.041, 8.366], [0.766, 8.932, 11.641], [5.445, 0.632, 11.506], [8.207, 6.273, 7.212], [3.06, 4.377, 6.12], [7.349, 2.369, 6.809], [5.761, 6.796, 19.457], [9.566, 4.618, 25.116], [6.069, 7.425, 25.171], [7.831, 9.655, 21.081], [0.819, 8.576, 24.74], [9.568, 9.868, 25.117], [7.816, 3.326, 24.745], [0.916, 2.693, 19.625], [0.818, 7.106, 23.35], [0.816, 4.582, 23.158], [2.566, 4.618, 25.112], [7.734, 7.615, 16.256], [9.694, 5.776, 21.414], [2.568, 0.742, 23.642], [1.079, 5.808, 19.473], [7.82, 8.575, 24.745], [6.064, 2.176, 25.172], [6.067, 0.739, 23.647], [0.817, 3.326, 24.74], [7.815, 1.855, 23.358], [2.268, 8.561, 17.16], [2.568, 5.992, 23.642], [7.972, 4.638, 20.956], [4.326, 9.832, 23.159], [3.995, 5.642, 19.431], [2.568, 7.428, 25.167], [4.323, 4.582, 23.16], [4.318, 3.326, 24.742], [4.596, 2.825, 20.038], [2.567, 3.201, 21.35], [0.887, 9.495, 21.128], [7.818, 7.105, 23.356], [4.105, 8.079, 19.432], [7.853, 6.358, 19.676], [7.817, 4.579, 23.162], [2.606, 6.901, 18.558], [9.816, 6.887, 19.553], [2.781, 1.783, 19.879], [4.32, 7.106, 23.354], [9.565, 0.74, 23.644], [2.559, 8.542, 21.525], [7.856, 0.325, 19.463], [9.721, 5.538, 15.889], [6.023, 5.449, 21.357], [7.817, 9.83, 23.162], [6.091, 1.459, 19.616], [6.067, 4.616, 25.119], [9.511, 0.522, 21.541], [7.52, 2.878, 20.071], [2.526, 5.665, 21.618], [0.816, 9.831, 23.158], [9.51, 1.816, 19.873], [9.571, 7.428, 25.168], [4.278, 9.378, 20.99], [4.321, 8.576, 24.742], [0.815, 1.855, 23.35], [0.906, 4.352, 21.003], [1.085, 3.811, 16.828], [6.155, 0.474, 21.509], [1.244, 8.401, 19.336], [6.069, 5.99, 23.646], [4.318, 1.857, 23.352], [9.567, 5.991, 23.643], [6.068, 9.866, 25.12], [2.569, 9.869, 25.11], [-0.143, -0.24, 16.781], [2.566, 2.178, 25.166], [5.654, 7.181, 17.507], [4.108, 4.525, 21.097], [2.422, 0.532, 21.383], [9.568, 2.178, 25.169], [5.009, 8.084, 14.91], [9.282, 1.133, 15.929], [9.61, 3.327, 21.241], [6.942, 6.648, 14.01], [6.484, 8.054, 12.778], [9.462, 2.13, 17.687], [10.016, 7.624, 17.679], [9.294, 9.272, 13.784], [7.579, 7.684, 11.557], [6.139, 4.866, 11.135], [0.318, 0.111, 19.453], [9.514, 8.459, 20.816], [2.303, 0.691, 17.978], [9.572, 2.816, 15.288], [6.049, 6.946, 15.692], [6.096, 4.733, 18.546], [9.455, 4.653, 18.525], [5.905, 3.811, 17.098], [10.157, 8.088, 14.763], [9.822, 0.355, 14.34], [7.597, 9.159, 13.933], [5.01, 7.041, 12.106], [9.727, 3.991, 16.892], [7.662, 3.929, 16.57], [6.219, 8.401, 20.789], [4.356, 0.328, 19.591], [5.992, 2.096, 17.663], [5.469, 5.184, 15.729], [1.22, 9.8, 17.909], [9.415, 7.269, 16.097], [7.643, 0.735, 15.988]]}, "run_times": ["melt and quench of 2 cells with the learned potential PET-MAD, 64 runs (174 atoms): 2,269 to 6,109 s each on 4 vCPUs (AMD EPYC, Intel Xeon).", "r²SCAN relaxation, 127 runs (174 atoms): 127 to 1,361 s each on 16 vCPUs (AMD EPYC, Intel Xeon).", "HSE06 single point, 4 runs (174 atoms): 421 to 807 s each on 16 vCPUs (AMD EPYC, Intel Xeon)."]}